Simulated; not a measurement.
{"formula": "LuIrSn", "space_group": "P-62m", "property": "relaxed structure and formation energy", "method": {"name": "r²SCAN", "program": "dft", "known_error": "On alloys and other crystals with few anions or none in our tests, it missed measured formation enthalpies by 0.05 eV per atom and volumes by 1.5% on average. Its competing phases and elements may have used one too. Put on one zero, their energies agreed within 0.13 meV per atom in nine of ten, but about one magnetic run in fifty ended in another state."}, "notes": ["A learned potential took the relaxation's first steps, and DFT finished it. No distortion of lower symmetry was looked for, except any that an order of spins or orbitals brings, so the crystal may be unstable against one.", "The values with spin–orbit coupling rest on a further run, with no atom moved. All the others leave it out.", "The hull is built from a list of measured and predicted phases of these elements, in the same method. Most of those were relaxed by a learned potential and then loosely by DFT, which in a few left the potential's cell as it was.", "In our tests the cohesive energies of 22 transition metals missed by 0.4 eV per atom on average, and a compound carries its elements' errors in proportion.", "The states at the Fermi level are averaged over about 0.1 eV.", "A label such as Ir1 counts that element's sites, in the structure's order.", "The formation energy is relative to hcp Lu (ferromagnetic in r²SCAN, unlike the real metal; the moments lower it by about 25 meV per atom), fcc Ir and grey Sn.", "r²SCAN puts grey tin, the reference for Sn, about 0.1 eV per atom too far below white tin, the metal (against the real difference in Mehl et al., arXiv:2010.07168). So a metal's formation energy can be about 0.1 eV too high for each Sn atom, as our fit to measured intermetallics also finds, with a wide scatter. That changes its energy above the hull only where elemental Sn is a competing phase."], "caution": "Some of these results are doubtful; see the notes after them.", "structure": {"cell": {"a": 7.453, "c": 3.782}, "sites": [["Lu", "3f", 0.4023, 0, 0], ["Ir", "1a", 0, 0, 0], ["Ir", "2d", "1/3", "2/3", 0.5], ["Sn", "3g", 0.7354, 0, 0.5]], "relaxed_in": "r²SCAN", "before_relaxation": {"source": "a calculated one from the Materials Project", "space_group": "P-62m", "cell": {"a": 7.474, "c": 3.75}, "sites": [["Lu", "3f", 0.4025, 0, 0], ["Ir", "1a", 0, 0, 0], ["Ir", "2d", "1/3", "2/3", 0.5], ["Sn", "3g", 0.7341, 0, 0.5]]}}, "values": {"formation_energy_eV_per_atom": -0.888, "energy_above_hull_meV_per_atom": 0, "cohesive_energy_eV_per_atom": 5.79, "band_gap_eV": 0.0, "states_at_fermi_level_per_eV_per_atom": 0.56, "unenhanced_sommerfeld_coefficient_mJ_per_K2_per_mol_of_atoms": 1.33, "density_g_per_cm3": 13.3, "volume_Å3_per_atom": 20.21, "magnetic_order": "none", "formation_energy_with_spin_orbit_eV_per_atom": -0.88, "band_gap_with_spin_orbit_eV": 0.0, "states_at_fermi_level_with_spin_orbit_per_eV_per_atom": 0.54, "dimensions_of_bonding": 3, "is_polar": false, "nearest_neighbours_Å": {"Ir–Sn": 2.73, "Lu–Ir": 2.96}, "neighbours": {"Lu": "5 Ir (4 at 2.96 and 1 at 3.00 Å) and 6 Sn (2 at 3.12 and 4 at 3.25 Å)", "Ir1": "6 Sn at 2.73 Å and 3 Lu at 3.00 Å", "Ir2": "3 Sn at 2.78 Å and 6 Lu at 2.96 Å", "Sn": "4 Ir (2 at 2.73 and 2 at 2.78 Å) and 6 Lu (2 at 3.12 and 4 at 3.25 Å)"}, "shortest_distances_of_other_pairs_Å": {"Sn–Sn": 3.42, "Lu–Lu": 3.78, "Ir–Ir": 3.78}, "lowest_mixture_of_other_formulas": [{"formula": "Lu3Ir2Sn3", "space_group": "Cmcm", "share_of_atoms": 0.533, "formation_energy_eV_per_atom": -0.811, "structure_is_by_analogy": true}, {"formula": "Lu4Ir7Sn6", "space_group": "Im-3m", "share_of_atoms": 0.378, "formation_energy_eV_per_atom": -0.734, "structure_is_by_analogy": true}, {"formula": "LuIr", "space_group": "Pm-3m", "share_of_atoms": 0.089, "formation_energy_eV_per_atom": -1.013, "structure_is_from": "the Materials Project"}], "energy_above_that_mixture_meV_per_atom": -88}, "notes_on_the_results": {"notes": ["Learned potentials relaxed some other structures of this formula and put them higher, and DFT didn't calculate them, so one may still be lower. The nearest is in space group Pnma, and is estimated to lie about 25 meV per atom higher.", "The relaxed crystal is itself among the listed phases, one from the Materials Project, and the Materials Project or the COD lists a sample in its space group.", "No lower state came from starting with parallel or opposed spins."]}, "run_times": {"relaxation_and_ground_state": ["r²SCAN single point, 11 runs (9 atoms): from 13 s (324 k-points, light settings) to 32 s (637 k-points) on 4 vCPUs (AMD EPYC), summing to 3.9 min.", "r²SCAN single point, 3 runs (18 atoms, spin-polarised, light settings): from 19 s (5×5×5 k-mesh) to 42 s (180 k-points) on 16 vCPUs (AMD EPYC), summing to 91 s.", "r²SCAN relaxation (9 atoms, 250 k-points, 4 steps): 28 s on 4 vCPUs (AMD EPYC).", "r²SCAN single point with band energies (9 atoms, 297 k-points, bands at 128 k-points): 15 s on 16 vCPUs (AMD EPYC).", "r²SCAN single point with density of states (9 atoms, 128 k-points, 1,024-point k-mesh for the density of states): 30 s on 4 vCPUs (AMD EPYC).", "r²SCAN+SOC single point with density of states (9 atoms, 128 k-points, 1,024-point k-mesh for the density of states): 40 s on 16 vCPUs (AMD EPYC).", "Together these used 58 vCPU-minutes."]}}